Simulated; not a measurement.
{"formula": "NaGaSiO4", "space_group": "P6_3", "property": "second-order optical susceptibility", "method": {"name": "r²SCAN perturbation theory to third order, for the electrons at low frequency with the ions held", "program": "The DFT code, with our own scripts for the figures over directions", "known_error": "In our tests on 17 crystals with gaps over 1.5 eV in r²SCAN, a main entry was typically 15% from the one measured with infrared light and at worst 3 times it, in NaNO₂, and small entries were far rougher."}, "notes": ["The response has local fields but no excitons, and keeps r²SCAN's own gap, which is about 4.7 eV on its k-mesh, though a mesh can miss the band edges.", "d is half of χ⁽²⁾, in Voigt's notation with x along a and z along c. Symmetry, and Kleinman's at low frequency, gives the entries that aren't listed, and all change sign in the inverted crystal.", "A powder's d is Kurtz and Perry's root mean square over orientations, which ignores phase matching. The largest d is a size, without its sign.", "Miller's ratio is the powder's d over the cube of the mean linear susceptibility.", "The remaining notes are on the crystal's structure and ground state.", "The gap in r²SCAN is typically 20 to 30% too narrow, by our tests."], "structure": {"cell": {"a": 8.723, "c": 8.241}, "sites": [["Na", "2a", 0, 0, 0], ["Na", "2b", "1/3", "2/3", 0.0095], ["Na", "2b", "1/3", "2/3", 0.5866], ["Ga", "6c", 0.0288, 0.343, 0.3234], ["Si", "6c", 0.0257, 0.342, 0.7085], ["O", "6c", 0.0881, 0.5345, 0.7914], ["O", "6c", 0.1048, 0.2376, 0.8111], ["O", "6c", 0.1171, 0.3811, 0.5296], ["O", "6c", 0.1885, 0.7785, 0.1921]], "relaxed_in": "r²SCAN", "starting_structure": "a calculated one from the Materials Project"}, "values": {"powder_d_pm_per_V": 0.13, "largest_d_with_pump_and_harmonic_polarised_alike_pm_per_V": 0.27, "light_polarised_for_that_d": "along c", "d_pm_per_V": {"d33": 0.27, "d31": 0.02}, "refractive_indices_for_light_polarised": {"across c": 1.609, "along c": 1.591}, "miller_ratio_pm_per_V": 0.032}, "ground_state": {"method": "r²SCAN", "program": "dft", "energy_above_hull_meV_per_atom": 0, "magnetic_order": "none"}, "run_times": {"this_property": ["r²SCAN DFPT Raman tensors and χ⁽²⁾ with their ground state (42 atoms, 2×2×2 k-mesh, 3×3×3 k-mesh for the density and further k-points of its own for the field's response): 3.4 min on 16 vCPUs (Intel Xeon)."]}}